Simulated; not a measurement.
{"formula": "BiSBr", "space_group": "Pnma", "property": "relaxed structure and ground state", "method": {"name": "vdW-DF-cx", "program": "VASP 6.6.1", "in_general": "The crystal is relaxed with density functional theory in VASP, a plane-wave PAW code, using vdW-DF-cx, a nonlocal van der Waals functional, with spin. DFT starts from a learned potential's guess (PET-MAD or PET-OMat) where that lies near the starting structure, and from the starting structure too where the guess goes far. A few collinear magnetic orders are tried wherever a moment survives, and the relaxation keeps the starting symmetry unless such an order lowers it. All this is at 0 K, for perfectly ordered crystals, without zero-point energy, spin–orbit coupling or a Hubbard U. VASP gives the energies, forces and stresses, and our own optimiser moves the atoms and the cell, with the stress corrected for the finite cutoff.", "caveats": ["Spin–orbit coupling, which is left out, may narrow this gap. In our tests on 266 insulators with bismuth, pooled over methods from PBE and r²SCAN to hybrids and G₀W₀, it took 0.45 eV off the gap in the median, and up to 1.7."]}, "values": {"volume_Å3_per_atom": 26.66, "density_g_per_cm3": 6.66, "formation_energy_eV_per_atom": -0.591, "band_gap_eV": 1.87, "least_direct_gap_eV": 1.92, "magnetic_order": "none"}, "structure": {"cell": {"a": 8.122, "b": 4.037, "c": 9.756}, "sites": [["Bi", "4c", 0.143, 0.25, 0.1316], ["S", "4c", 0.3322, 0.25, 0.445], ["Br", "4c", 0.0114, 0.25, 0.6728]], "relaxed_in": "vdW-DF-cx", "starting_structure": "a calculated one from the Materials Project", "before_relaxation": {"space_group": "Pnma", "cell": {"a": 8.39, "b": 4.085, "c": 10.011}, "sites": [["Bi", "4c", 0.128, 0.25, 0.1326], ["S", "4c", 0.3347, 0.25, 0.4524], ["Br", "4c", 0.0126, 0.25, 0.6789]]}}, "notes_on_the_results": {"notes": ["Relaxed BiSBr: space group Pnma, 12 atoms in the primitive cell, 26.66 Å³ per atom, 6.66 g/cm³", "Neighbours: Bi has 4 S (1 at 2.63, 2 at 2.73 and 1 at 3.42 Å) and 4 Br (2 at 3.05 and 2 at 3.48 Å). S has 4 Bi (1 at 2.63, 2 at 2.73 and 1 at 3.42 Å). Br has 4 Bi (2 at 3.05 and 2 at 3.48 Å, the nearest two 83° apart).", "The strongest bonds, judged by their lengths, form chains, and the shortest contact between those is Bi–S at 3.42 Å.", "Formation energy: −0.591 eV per atom, from rhombohedral Bi (space group R-3m), orthorhombic S₈ (space group Fddd) and solid Br₂ (space group Cmce).", "Magnetism: no moments survive from a start with parallel spins.", "Band gap (vdW-DF-cx): 1.87 eV, indirect, from a point near k = (0, 0.19, 0) to a point near k = (0.25, 0, 0.33). The least direct gap is 1.92 eV, at a point near k = (0.25, 0, 0.33). Spin–orbit coupling, which is left out, may narrow this gap. In our tests on 266 insulators with bismuth, pooled over methods from PBE and r²SCAN to hybrids and G₀W₀, it took 0.45 eV off the gap in the median, and up to 1.7. Here k is in the reciprocal axes of the conventional cell."]}, "run_times": {"this_calculation": ["VASP, vdW-DF-cx single point (12 atoms, 16 k-points, spin-polarised, light settings): 45 s on 16 vCPUs (AMD EPYC).", "The learned potential PET-OMat, finite-difference Hessian to precondition DFT's relaxation, 2 runs (12 atoms): 11 to 13 s each on 4 vCPUs (AMD EPYC).", "VASP, vdW-DF-cx relaxation, 2 runs (12 atoms): 3.2 min (72 k-points, 3 steps) and 4.2 min (16 k-points, 7 steps) on 16 vCPUs.", "VASP, vdW-DF-cx single point with band energies (12 atoms, 36 k-points, bands at 110 k-points): 2.7 min on 16 vCPUs (Intel Xeon).", "Together these used 2.9 vCPU-hours."]}}